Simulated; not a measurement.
{"formula": "V4AuGeC2", "space_group": "P-6m2", "property": "relaxed structure and formation energy", "method": {"name": "r²SCAN", "program": "dft", "known_error": "On alloys and other crystals with few anions or none in our tests, it missed measured formation enthalpies by 0.05 eV per atom and volumes by 1.5% on average. Its competing phases and elements may have used any of our builds. Put on one zero, their energies agreed within 0.13 meV per atom in nine of ten, but about one magnetic run in fifty ended in another state."}, "notes": ["A learned potential took the relaxation's first steps, and DFT finished it. No distortion of lower symmetry was looked for, except any that an order of spins or orbitals brings, so the crystal may be unstable against one.", "The values with spin–orbit coupling rest on a further run, with no atom moved. All the others leave it out.", "The hull is built from a list of measured and predicted phases of these elements, in the same method. Most of those were relaxed by a learned potential and then loosely by DFT, which in a few left the potential's cell as it was.", "In our tests the cohesive energies of 22 transition metals missed by 0.4 eV per atom on average, and a compound carries its elements' errors in proportion.", "The states at the Fermi level are averaged over about 0.1 eV.", "A label such as V1 counts that element's sites, in the structure's order.", "Our list of phases has no other structure of this formula, so none was compared."], "structure": {"cell": {"a": 2.97, "c": 12.646}, "sites": [["V", "2g", 0, 0, 0.3437], ["V", "2h", "1/3", "2/3", 0.1762], ["Au", "1a", 0, 0, 0], ["Ge", "1d", "1/3", "2/3", 0.5], ["C", "2i", "2/3", "1/3", 0.2576]], "relaxed_in": "r²SCAN", "before_relaxation": {"source": "a calculated one from the Open Quantum Materials Database", "space_group": "P-6m2", "cell": {"a": 2.976, "c": 12.768}, "sites": [["V", "2g", 0, 0, 0.3428], ["V", "2h", "1/3", "2/3", 0.1762], ["Au", "1a", 0, 0, 0], ["Ge", "1d", "1/3", "2/3", 0.5], ["C", "2i", "2/3", "1/3", 0.2576]]}}, "values": {"formation_energy_eV_per_atom": -0.482, "energy_above_hull_meV_per_atom": 31, "cohesive_energy_eV_per_atom": 5.63, "band_gap_eV": 0.0, "states_at_fermi_level_per_eV_per_atom": 0.65, "unenhanced_sommerfeld_coefficient_mJ_per_K2_per_mol_of_atoms": 1.52, "density_g_per_cm3": 8.55, "volume_Å3_per_atom": 12.08, "magnetic_order": "none", "formation_energy_with_spin_orbit_eV_per_atom": -0.49, "band_gap_with_spin_orbit_eV": 0.0, "states_at_fermi_level_with_spin_orbit_per_eV_per_atom": 0.63, "dimensions_of_bonding": 3, "is_polar": false, "nearest_neighbours_Å": {"V–C": 2.0, "V–Ge": 2.62, "V–Au": 2.81}, "neighbours": {"V1": "3 C at 2.03 Å, 3 Ge at 2.62 Å and 9 V (3 at 2.73 and 6 at 2.97 Å)", "V2": "3 C at 2.00 Å, 9 V (3 at 2.73 and 6 at 2.97 Å) and 3 Au at 2.81 Å", "Au": "6 V at 2.81 Å and 6 Au at 2.97 Å [anticuboctahedron]", "Ge": "6 V at 2.62 Å and 6 Ge at 2.97 Å [anticuboctahedron]", "C": "6 V (3 at 2.00 and 3 at 2.03 Å) [CV₆ octahedron, angles 85 to 96°]"}, "lowest_mixture_of_other_formulas": [{"formula": "V6C5", "space_group": "P3_112", "share_of_atoms": 0.504, "formation_energy_eV_per_atom": -0.662, "structure_is_from": "the Materials Project"}, {"formula": "V10Ge6C", "space_group": "P-31m", "share_of_atoms": 0.354, "formation_energy_eV_per_atom": -0.481, "structure_is_by_analogy": true}, {"formula": "Au", "share_of_atoms": 0.075}, {"formula": "VAu3", "space_group": "P4/mmm", "share_of_atoms": 0.067, "formation_energy_eV_per_atom": -0.134, "structure_is_from": "Alexandria"}], "energy_above_that_mixture_meV_per_atom": 31}, "notes_on_the_results": {"notes": ["Through its 3 C, each V shares edges with 3 V, and corners with 9 V (V–C–V 94 to 179°). That count leaves out Au and Ge.", "The formation energy is relative to bcc V, fcc Au, diamond Ge and graphite.", "No lower state came from starting with parallel or opposed spins. The first, coarse run had moments, which died in the relaxation."]}, "run_times": {"relaxation_and_ground_state": ["The learned potential PET-OMat, first guess at the structure, which DFT may not use (8 atoms): 9 s on 4 vCPUs (Intel Xeon).", "r²SCAN single point, 12 runs: from 8 s (8 atoms, 432 k-points, light settings) to 35 s (16 atoms, 288 k-points, spin-polarised, light settings) on 4 vCPUs (AMD EPYC), summing to 3.3 min.", "r²SCAN single point, 4 runs (16 atoms, spin-polarised, light settings): from 20 s (216 k-points) to 30 s (288 k-points) on 16 vCPUs (AMD EPYC), summing to 94 s.", "r²SCAN relaxation, 2 runs (8 atoms, 507 k-points, spin-polarised, 5 steps): 14 to 15 s each on 16 vCPUs (AMD EPYC).", "r²SCAN single point with band energies (8 atoms, 676 k-points, bands at 216 k-points): 23 s on 4 vCPUs (AMD EPYC).", "r²SCAN single point with density of states (8 atoms, 300 k-points, 2,400-point k-mesh for the density of states): 15 s on 4 vCPUs (AMD EPYC).", "r²SCAN+SOC single point with density of states (8 atoms, 300 k-points, 2,400-point k-mesh for the density of states): 20 s on 16 vCPUs (AMD EPYC).", "Together these used 54 vCPU-minutes."]}}